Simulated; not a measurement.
{"series": "Sharp joins with Al3Sc(111)", "what_changes": "the other conductor, and with it the match of the lattices", "about": "These values are gathered from the members' own records, and the series may have further members that aren't given here. A pair of members is compared in the methods that have both. The methods disagree on it if two put it in opposite orders, each by more than any stated margin, and it's otherwise too close to tell if one is within that margin. Signs are counted likewise. A percentage is null where the mean size is within the margin. Agreement between methods doesn't show that they're right.", "quantities": [{"quantity": "the specific resistance at 300 K, in fΩ m²"}, {"quantity": "the work of adhesion (the least, where several interfaces were parted), in J/m²", "methods_and_checks": ["Plane-wave DFT, at 0 K, with the other methods as single points. Works of adhesion missed our lab check, on 12 similar pairs, nearly all with Cu. Clean cells at 0 K differed from the measurements, most of which were made hot, by 99% of their size on average (10 too high)."], "members": [{"member": "Cu(111)", "note": "16:3 cells of Cu:Al3Sc, with their closest rows 30° apart and strains of up to 0.5%.", "r²SCAN": 2.57, "PBEsol": 2.73, "RPBE": 1.98}, {"member": "Al(111)", "note": "4:1 cells of Al:Al3Sc, with their closest rows 0° apart and strains of up to 1.2%.", "r²SCAN": 2.08, "PBEsol": 2.18, "RPBE": 1.7}, {"member": "Al-terminated CuAl2(110)", "note": "4:3 cells of CuAl2:Al3Sc, with their closest rows 0° apart and strains of up to 2.1%.", "r²SCAN": 1.95, "PBEsol": 2.08, "RPBE": 1.52}, {"member": "C54 TiSi2(001)", "note": "3:4 cells of Al3Sc:TiSi2, with their closest rows 0° apart and strains of up to 2.7%.", "r²SCAN": 2.52, "PBEsol": 2.76, "RPBE": 2.12}, {"member": "Co(0001)"}, {"member": "CoAl(110)"}, {"member": "Ir(111)", "note": "13:3 cells of Ir:Al3Sc, with their closest rows 16° apart and strains of up to 1.1%.", "r²SCAN": 4.26, "PBEsol": 4.39, "RPBE": 3.57}, {"member": "IrAl(110)", "note": "5:12 cells of Al3Sc:IrAl, with their closest rows 19° apart and strains of up to 1.8%.", "r²SCAN": 2.67, "PBEsol": 2.78, "RPBE": 2.2}, {"member": "MoSi2(110)", "note": "4:7 cells of Al3Sc:MoSi2, with their closest rows 10° apart and strains of up to 1.8%.", "r²SCAN": 2.4, "PBEsol": 2.65, "RPBE": 2.05}, {"member": "N-terminated TiN(111)", "note": "4:1 cells of TiN:Al3Sc, with their closest rows of metal atoms 0° apart and strains of up to 1.8%.", "r²SCAN": 4.46, "PBEsol": 5.06, "RPBE": 3.58}, {"member": "N-terminated rock-salt TaN(111)", "note": "13:4 cells of TaN:Al3Sc, with their closest rows of metal atoms 14° apart and strains of up to 1.6%.", "r²SCAN": 1.7, "PBEsol": 2.05, "RPBE": 1.16}, {"member": "NiAl(110)", "note": "10:4 cells of NiAl:Al3Sc, with their closest rows 6° apart and strains of up to 0.6%.", "r²SCAN": 2.4, "PBEsol": 2.53, "RPBE": 1.96}, {"member": "NiSi(010)", "note": "2:2 cells of Al3Sc:NiSi, with their closest rows 14° apart and strains of up to 1.9%.", "r²SCAN": 2.67, "PBEsol": 2.88, "RPBE": 2.19}, {"member": "Rh(111)", "note": "13:3 cells of Rh:Al3Sc, with their closest rows 16° apart and strains of up to 1.7%.", "r²SCAN": 4.15, "PBEsol": 4.33, "RPBE": 3.47}, {"member": "RhAl(110)", "note": "5:12 cells of Al3Sc:RhAl, with their closest rows 19° apart and strains of up to 1.5%.", "r²SCAN": 2.53, "PBEsol": 2.68, "RPBE": 2.07}, {"member": "Ru(0001)", "note": "13:3 cells of Ru:Al3Sc, with their closest rows 16° apart and strains of up to 1.3%.", "r²SCAN": 3.89, "PBEsol": 4.07, "RPBE": 3.26}, {"member": "RuAl(110)", "note": "12:5 cells of RuAl:Al3Sc, with their closest rows 19° apart and strains of up to 1.6%.", "r²SCAN": 3.35, "PBEsol": 3.47, "RPBE": 2.8}, {"member": "Si-terminated CoSi2(111)", "note": "3:7 cells of Al3Sc:CoSi2, with their closest rows 11° apart and strains of up to 0.3%.", "r²SCAN": 2.31, "PBEsol": 2.46, "RPBE": 1.85}, {"member": "Si-terminated NiSi2(111)", "note": "3:7 cells of Al3Sc:NiSi2, with their closest rows 11° apart and strains of up to 0.3%.", "r²SCAN": 1.82, "PBEsol": 2.02, "RPBE": 1.48}, {"member": "Ta(110)", "note": "23:6 cells of Ta:Al3Sc, with their closest rows 9° apart and strains of up to 1.9%.", "r²SCAN": 3.23, "PBEsol": 3.3, "RPBE": 2.72}, {"member": "Ta-terminated rock-salt TaN(111)", "note": "13:4 cells of TaN:Al3Sc, with their closest rows of metal atoms 14° apart and strains of up to 1.6%. These values are for the TaN's ideal Ta face. The lowest form that we found with N moved out from beneath such a face (6 N, where each plane has 13 sites) is 0.67 J/m² lower in r²SCAN (19% of that interface's work). Parting that form where it has such N takes 2.59 J/m² in r²SCAN, counted to bare TaN that keeps the moved N, and not to the ideal bare face, which mostly lies higher.", "r²SCAN": 3.52, "PBEsol": 3.69, "RPBE": 3.03}, {"member": "Ti(0001)", "note": "4:1 cells of Ti:Al3Sc, with their closest rows 0° apart and strains of up to 0.8%.", "r²SCAN": 3.33, "PBEsol": 3.57, "RPBE": 2.94}, {"member": "Ti-terminated TiN(111)", "note": "4:1 cells of TiN:Al3Sc, with their closest rows of metal atoms 0° apart and strains of up to 1.8%.", "r²SCAN": 3.92, "PBEsol": 4.05, "RPBE": 3.41}, {"member": "TiN(001)", "note": "10:3 cells of TiN:Al3Sc, with their closest rows of metal atoms 0° apart and strains of up to 1.8%.", "r²SCAN": 1.27, "PBEsol": 1.43, "RPBE": 0.86}, {"member": "W(110)", "note": "12:3 cells of W:Al3Sc, with their closest rows 0° apart and strains of up to 2.6%.", "r²SCAN": 4.06, "PBEsol": 4.17, "RPBE": 3.47}, {"member": "WSi2(110)", "note": "4:7 cells of Al3Sc:WSi2, with their closest rows 10° apart and strains of up to 2.0%.", "r²SCAN": 2.52, "PBEsol": 2.76, "RPBE": 2.16}]}]}